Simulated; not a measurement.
{"formula": "AuGeSb2", "space_group": "I-42d", "property": "Bader charges", "method": {"name": "r²SCAN+rVV10, with Bader's analysis of the density", "program": "our DFT code", "known_error": "In our tests on over 100 crystals, our DFT code's and VASP's mean charges of an element differed by 0.01 e in the median, and by about 0.3 e at most, in perchlorates, where our DFT code's match a calculation with all the electrons."}, "notes": ["A Bader charge is not an oxidation state: in a salt it's usually smaller, and in an alloy it also counts how the atoms share the space.", "Our own script averages the atoms' charges, and gives any maximum of the density on a bond between two like atoms of a non-metal or metalloid to those atoms.", "Electrons between the atoms, as in an electride, count as an atom's unless the density has a maximum there.", "The values leave out spin–orbit coupling."], "values": {"mean_charges_e": {"Au": -0.6, "Ge": -0.05, "Sb": 0.32}, "mean_basin_volumes_Å3": {"Au": 30.0, "Ge": 25.1, "Sb": 30.2}}, "structure": {"cell": {"a": 6.211, "c": 11.985}, "sites": [["Au", "4a", 0, 0, 0], ["Ge", "4b", 0, 0, 0.5], ["Sb", "8d", 0.2481, 0.25, 0.125]], "relaxed_in": "r²SCAN+rVV10", "starting_structure": "a calculated one from the Alexandria database"}, "ground_state": {"method": "r²SCAN+rVV10", "program": "our DFT code", "energy_above_hull_meV_per_atom": 130, "magnetic_order": "none"}, "run_times": {"this_property": ["Our DFT code, r²SCAN+rVV10 single point with Bader charges (8 atoms, 432 k-points): 46 s on 4 vCPUs (Intel Xeon)."]}}